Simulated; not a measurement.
{"formula": "Zn2AlO2N", "space_group": "Cmc2_1", "property": "surface energy and band edges", "of": {"face": "(1 0 0)", "termination": "ZnO, with AlN at 1.49 Å beneath it as cut"}, "method": {"name": "r²SCAN on a slab, with HSE06 for the band edges that are marked so", "program": "dft", "known_error": "In our tests on ten faces, ionisation energies were on average 0.4 eV off in HSE06 and 0.8 in r²SCAN, and up to 1.1 and 1.7 too low (MgO), and seven faces' affinities 0.3 and 0.4 eV off on average, and up to 0.9 and 1.2; the surface energy is untested."}, "notes": ["The band edges are the crystal's own, and leave out the face's states in the gap.", "The cut breaks 14.0 Zn–O (2.01 Å) bonds per nm², for the two new faces together.", "The slab is bare and stoichiometric. A learned potential (PET-OMat) chose its cut and starting positions, from which r²SCAN relaxed it, with its middle held. A reconstruction may have been missed.", "The remaining notes are on the crystal's structure and ground state.", "The gap of an oxide of Zn, Cd, In or tetravalent Sn in r²SCAN is often half the real one."], "structure": {"cell": {"a": 9.463, "b": 5.531, "c": 5.169}, "sites": [["Zn", "8b", 0.1594, 0.1751, 0], ["Al", "4a", 0, 0.3406, 0.4963], ["O", "8b", 0.1551, 0.1761, 0.6045], ["N", "4a", 0, 0.3548, 0.1405]], "relaxed_in": "r²SCAN", "starting_structure": "a calculated one from the Alexandria database", "slab": {"atoms": 60, "thickness_A": 23.7, "surface_cell": {"a": 5.17, "b": 5.53, "gamma": 90.0}}}, "values": {"surface_energy_J_per_m2": 0.97, "ionisation_energy_eV": 5.91, "electron_affinity_eV": 3.61, "ionisation_energy_hse06_eV": 6.47, "electron_affinity_hse06_eV": 3.16, "gap_at_face_eV": 2.18, "filled_surface_states_above_valence_top_eV": 0.11, "tensile_surface_stress_averaged_over_directions_N_per_m": -0.9, "outer_atoms_move_out_from_slab_middle_A": {"O": -0.02, "Zn": -0.22}}, "ground_state": {"method": "r²SCAN", "program": "dft", "energy_above_hull_meV_per_atom": 10, "magnetic_order": "none"}, "run_times": {"this_property": ["The learned potential PET-OMat, first guess at the structure, which DFT may not use (12 atoms): 18 s on 4 vCPUs (AMD EPYC).", "The learned potential PET-OMat, screening and relaxations of candidate slabs, 3 runs (at most 128 atoms): from 1.7 min (1 face) to 5.0 min (12 faces) on 16 vCPUs (AMD EPYC), summing to 8.6 min.", "r²SCAN relaxation in a fixed cell (36 atoms, 12 k-points, cell with vacuum, 3 steps): 14 s on 16 vCPUs (Intel Xeon).", "r²SCAN single point (36 atoms, 16 k-points, cell with vacuum): 9 s on 16 vCPUs (AMD EPYC).", "r²SCAN single point (12 atoms, 96 k-points): 10 s on 4 vCPUs (AMD EPYC).", "r²SCAN relaxation in a fixed cell, 5 runs (cell with vacuum): from 35 s (60 atoms, 12 k-points, 3 steps) to 48 s (72 atoms, 8 k-points, 4 steps) on 16 vCPUs (Intel Xeon), summing to 3.5 min.", "r²SCAN single point, 4 runs (cell with vacuum): from 15 s (60 atoms, 16 k-points) to 37 s (72 atoms, 12 k-points) on 16 vCPUs, summing to 1.8 min.", "r²SCAN single point, 6 runs: from 12 s (12 atoms, 108 k-points) to 62 s (48 atoms, 12 k-points, cell with vacuum) on 4 vCPUs (Intel Xeon), summing to 3.4 min.", "r²SCAN single point with band energies, 3 runs (cell with vacuum): from 90 s (72 atoms, 12 k-points, bands at 18 k-points) to 1.8 min (60 atoms, 16 k-points, bands at 28 k-points) on 16 vCPUs (Intel Xeon), summing to 4.8 min.", "r²SCAN single point with band energies, 2 runs (12 atoms, bands at 1 k-point): 10 s (64 k-points) and 12 s (105 k-points) on 4 vCPUs (Intel Xeon).", "HSE06 single point with band energies (12 atoms, 105 k-points, bands at 4 k-points): 28 s on 16 vCPUs (AMD EPYC).", "HSE06 single point, 3 runs (cell with vacuum): from 74 s (36 atoms, 9 k-points) to 2.7 min (48 atoms, 6 k-points) on 16 vCPUs (Intel Xeon), summing to 5.4 min.", "Together these used 6.9 vCPU-hours.", "These runs were for 3 cuts of its faces together."]}}